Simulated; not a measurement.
{"property": "core-level binding energies and their shifts (XPS)", "surface": "bare RuAl(110)", "species": "Al(NMe2)3 (tris(dimethylamido)aluminium), adsorbed whole. Its Al is bonded to 1 Al and 2 Ru of the surface; 2 of its N are each bonded to 1 Ru of the surface; 2 of its H are each bonded to 1 Ru of the surface.", "structure_from": "r²SCAN+rVV10 in our DFT code relaxed it, after a search with a learned potential. It's the lowest structure found in which the adsorbate stays whole, and its reactions, which may lead lower, weren't searched for. In that functional it lies at -3.29 eV from the clean slab and the free adsorbate.", "series": ["Core levels after adsorption of compounds of Al on bare RuAl(110), changing the ligands", "Core levels after adsorption of Al(NMe2)3 on bare silicides and aluminides, changing the compound"], "slab": "The slab was cut from the bulk crystal, with 4 atomic layers. The lowest 2 are held at the bulk's places. Here its cell has 32 Ru, 33 Al, 6 C, 3 N and 18 H in all, on 1.00 nm², which makes 1.00 of the added species per nm².", "definition": "A binding energy is the energy that takes one electron out of that atom's core shell, with the other electrons relaxed and the nuclei held, as in the main line of an X-ray photoelectron spectrum (XPS). It counts from the Fermi level. For a shift from a gas, the clean face's work function is added. A shift is this line less the other, so that a positive one is a higher binding energy. Its initial-state part is the change in the depth of the shell's Kohn–Sham level without a hole, and its final-state part is the rest, which is negative where the hole is better screened. Satellites, multiplets and vibrations are left out.", "method": "Plane-wave PAW DFT in VASP 6.6.1, in r²SCAN, RPBE and PBEsol, all on that one structure, with a cutoff of 450 eV, real-space projectors, Gaussian smearing of 0.15 eV, a Γ-centred 3×3 mesh, and the Coulomb kernel cut off across the vacuum. The PAW files are Ru, Al_GW, C, N_GW and H. Each energy is the difference of two self-consistent total energies, with and without the hole (ΔSCF). The hole is spherical and has no spin, and the rest of the core is frozen. The runs have no spin. The electron goes to the Fermi level. Our own classical correction, for a charge and its mirror image with the calculated dipole, takes out the repulsion of the hole's periodic images. Charges are Bader's, from critic2, and count the hole's own. They're only a rough guide to a shift, since a hole makes its atom's basin swell, and the border between two atoms of one element moves easily. So a species' gain of Bader electrons overstates what the hole draws from the slab, most of all where its atom is bonded to the surface. A bond here is a distance within about 0.4 Å of the sum of two covalent radii.", "scale": "The calculation gives only differences, so each functional is made to match one measured line of each element, which no shift depends on: Al 2p3/2 at 72.7 eV from the Fermi level in aluminium (as given by Preobrajenski et al., 2021); N 1s at 405.52 eV in NH3 gas (as given by Jana and Herbert, 2023); C 1s at 290.84 eV in CH4 gas (as given by Wang and Chong, 2025); Ru 3d5/2 at 280 eV from the Fermi level in ruthenium (as given by the X-Ray Data Booklet).", "known_errors": "Our lab check was on faces of metals, clean and with atoms or small molecules. r²SCAN missed 19 measured shifts of the substrate's own top atoms by 0.07 eV on average, or 20% of their mean size (RPBE by 0.06 eV and PBEsol by 0.06 eV), and by 0.1 at most, and had the right sign in 15 of the 15 of 0.2 eV or more. It missed 34 binding energies by 0.20 eV on average, or 0.05% (RPBE by 0.26 eV and PBEsol by 0.27 eV), and by 0.7 at most. In a change of those from one species or surface to another it missed by 0.29 eV, or 23% of the changes' mean size. That met our own marks. It had no case like this one, with such a species on this sort of substrate, so these values' errors may be larger. The scale of Al and Ru is set in a metallic crystal, and carries over to other materials less well. On such scales r²SCAN's binding energies of gases were off from measurements by -0.1 to +0.1 eV for Sn, -1.2 to -0.3 eV for Ti, -1.1 to -0.3 eV for Cr, +0.3 to +0.4 eV for Fe and +0.2 to +0.9 eV for Co (at most 0.3%), and no other element was tested. A distance between such a line and another element's has that error too, and shifts between like compounds should be surer. On the molecules by which we chose the PAW files, r²SCAN's shifts differed on average from those of all-electron PySCF, whose whole core relaxes, by 0.15 eV for Al (6%; 6 molecules; 0.09 eV in the final-state part alone), 0.04 eV for N (1%; 8 molecules; 0.02 eV in the final-state part alone), 0.05 eV for C (1%; 10 molecules; 0.03 eV in the final-state part alone) and 0.34 eV for Ru (5%; 3 molecules; 0.07 eV in the final-state part alone). In tests on Al, Cu or Ru, a line moved by 0.02 eV on average and 0.07 at most with the holes twice as far apart, at the same coverage (6 holes, in PBEsol); by 0.01 eV on average and 0.02 at most with a finer k-mesh (6 holes, in PBEsol); by 0.04 eV on average and 0.14 at most with a cutoff of 600 eV and exact projectors (6 holes, in r²SCAN). At the top of a tall species the holes' distance moved one by 0.11 eV. No thicker slab of a metal was tested. No shift of a surface species from a free molecule was checked against measurements, and such a one also has the error of the face's vacuum level. The lines are for this coverage, and include the field of the species in the other cells. In three PBEsol tests outside metals, a quarter of the coverage moved a line by 0.14 to 0.37 eV, or 14 to 27% of the species' change to the vacuum level. A line also depends on its structure: bonds 0.02 Å shorter moved one molecule's Hf 4f by 0.22 eV.", "substrate": {"about": "Its own lines are of a hole in a supercell of 128 atoms of the bulk crystal, at the slab's calculated lattice. The scales' crystals have lattices of their own, so even a pure metal's line can differ a little from the one that sets its scale.", "binding_energy_eV": {"Ru 3d5/2": {"r²SCAN": 278.67, "RPBE": 278.71, "PBEsol": 278.68}, "Al 2p3/2": {"r²SCAN": 71.62, "RPBE": 71.71, "PBEsol": 71.67}}, "clean_face's_work_function_eV": {"r²SCAN": 4.75, "RPBE": 4.58, "PBEsol": 4.8}, "work_function_with_the_species_in_r²SCAN_eV": 3.51}, "lines": [{"line": "Al 2p3/2", "atom": "Al1", "which_is": "Al in Al(NMe2)3, bonded to 3 N, and to 2 Ru and Al of the surface", "atoms_like_it_with_itself": 1, "bond_lengths_ang": {"N": [1.9, 1.92, 1.92], "surface Ru": [2.64, 2.64], "surface Al": [2.73]}, "height_over_the_clean_face's_outermost_heavy_atom_ang": 2.2, "binding_energy_eV": {"r²SCAN": 73.31, "RPBE": 73.34, "PBEsol": 73.25}, "shifts": [{"from": "the substrate's own line", "eV": {"r²SCAN": 1.69, "RPBE": 1.63, "PBEsol": 1.58}, "initial-state_part_in_r²SCAN_eV": 1.12, "final-state_part_in_r²SCAN_eV": 0.57}, {"from": "free Al(NMe2)3's Al bonded to 3 N", "eV": {"r²SCAN": -0.62, "RPBE": -0.68, "PBEsol": -0.51}, "initial-state_part_in_r²SCAN_eV": 1.77, "final-state_part_in_r²SCAN_eV": -2.39}], "in_r²SCAN": {"bader_charge_without_and_with_the_hole_e": [2.21, 1.81], "species'_gain_of_bader_electrons_with_the_hole": 1.25, "correction_for_the_hole's_images_already_included_eV": -0.01}}, {"line": "N 1s", "atom": "N2", "which_is": "N in Al(NMe2)3, bonded to 2 C and Al, and to Ru of the surface", "atoms_like_it_with_itself": 2, "bond_lengths_ang": {"C": [1.47, 1.47], "Al": [1.92], "surface Ru": [2.28]}, "height_over_the_clean_face's_outermost_heavy_atom_ang": 2.5, "binding_energy_eV": {"r²SCAN": 398.56, "RPBE": 398.6, "PBEsol": 398.77}, "shifts": [{"from": "free Al(NMe2)3's N bonded to 2 C and Al", "eV": {"r²SCAN": -0.13, "RPBE": -0.19, "PBEsol": -0.03}, "initial-state_part_in_r²SCAN_eV": 2.34, "final-state_part_in_r²SCAN_eV": -2.47}], "in_r²SCAN": {"bader_charge_without_and_with_the_hole_e": [-1.38, -1.27], "species'_gain_of_bader_electrons_with_the_hole": 0.62, "correction_for_the_hole's_images_already_included_eV": -0.03}}, {"line": "C 1s", "atom": "C3", "which_is": "C in Al(NMe2)3, bonded to 3 H and N", "atoms_like_it_with_itself": 6, "bond_lengths_ang": {"H": [1.09, 1.1, 1.1], "N": [1.47]}, "height_over_the_clean_face's_outermost_heavy_atom_ang": 3.0, "binding_energy_eV": {"r²SCAN": 285.47, "RPBE": 285.46, "PBEsol": 285.43}, "shifts": [{"from": "free Al(NMe2)3's C bonded to 3 H and N", "eV": {"r²SCAN": -0.83, "RPBE": -0.93, "PBEsol": -0.8}, "initial-state_part_in_r²SCAN_eV": 1.35, "final-state_part_in_r²SCAN_eV": -2.18}], "in_r²SCAN": {"bader_charge_without_and_with_the_hole_e": [0.31, -0.79], "species'_gain_of_bader_electrons_with_the_hole": 0.54, "range_of_the_like_atoms'_initial-state_shifts_from_this_one_eV": [0.0, 0.2], "correction_for_the_hole's_images_already_included_eV": -0.04}}, {"line": "N 1s", "atom": "N4", "which_is": "N in Al(NMe2)3, bonded to 2 C and Al", "atoms_like_it_with_itself": 1, "bond_lengths_ang": {"C": [1.43, 1.43], "Al": [1.9]}, "height_over_the_clean_face's_outermost_heavy_atom_ang": 3.1, "binding_energy_eV": {"r²SCAN": 398.02, "RPBE": 398.03, "PBEsol": 398.18}, "shifts": [{"from": "free Al(NMe2)3's N bonded to 2 C and Al", "eV": {"r²SCAN": -0.67, "RPBE": -0.77, "PBEsol": -0.62}, "initial-state_part_in_r²SCAN_eV": 1.7, "final-state_part_in_r²SCAN_eV": -2.37}], "in_r²SCAN": {"bader_charge_without_and_with_the_hole_e": [-1.47, -1.3], "species'_gain_of_bader_electrons_with_the_hole": 0.76, "correction_for_the_hole's_images_already_included_eV": -0.03}}, {"line": "Ru 3d5/2", "atom": "Ru5", "which_is": "surface Ru bonded to 6 Al and 4 Ru, and to N and Al of the species", "atoms_like_it_with_itself": 2, "bond_lengths_ang": {"Al": [2.58, 2.58, 2.59, 2.62, 2.69, 2.71], "Ru": [2.92, 3.09, 3.12, 3.12], "species N": [2.28], "species Al": [2.64]}, "height_over_the_clean_face's_outermost_heavy_atom_ang": 0.2, "binding_energy_eV": {"r²SCAN": 278.95, "RPBE": 278.97, "PBEsol": 278.95}, "shifts": [{"from": "the substrate's own line", "eV": {"r²SCAN": 0.29, "RPBE": 0.26, "PBEsol": 0.27}, "initial-state_part_in_r²SCAN_eV": 0.35, "final-state_part_in_r²SCAN_eV": -0.06}], "in_r²SCAN": {"bader_charge_without_and_with_the_hole_e": [-1.67, -1.46], "correction_for_the_hole's_images_already_included_eV": 0.0}}, {"line": "Al 2p3/2", "atom": "Al6", "which_is": "surface Al bonded to 6 Ru and 4 Al, and to Al of the species", "atoms_like_it_with_itself": 1, "bond_lengths_ang": {"Ru": [2.5, 2.5, 2.6, 2.6, 2.62, 2.62], "Al": [2.83, 2.91, 2.97, 2.97], "species Al": [2.73]}, "height_over_the_clean_face's_outermost_heavy_atom_ang": -0.1, "binding_energy_eV": {"r²SCAN": 71.77, "RPBE": 71.87, "PBEsol": 71.86}, "shifts": [{"from": "the substrate's own line", "eV": {"r²SCAN": 0.15, "RPBE": 0.17, "PBEsol": 0.19}, "initial-state_part_in_r²SCAN_eV": 0.31, "final-state_part_in_r²SCAN_eV": -0.16}], "in_r²SCAN": {"bader_charge_without_and_with_the_hole_e": [1.77, 0.14], "correction_for_the_hole's_images_already_included_eV": 0.0}}, {"line": "Ru 3d5/2", "atom": "Ru7", "which_is": "surface Ru bonded to H, 6 Al and 4 Ru", "atoms_like_it_with_itself": 2, "bond_lengths_ang": {"H": [2.01], "Al": [2.54, 2.57, 2.57, 2.58, 2.59, 2.6], "Ru": [2.97, 2.98, 3.01, 3.02]}, "height_over_the_clean_face's_outermost_heavy_atom_ang": 0.0, "binding_energy_eV": {"r²SCAN": 278.59, "RPBE": 278.63, "PBEsol": 278.62}, "shifts": [{"from": "the substrate's own line", "eV": {"r²SCAN": -0.07, "RPBE": -0.08, "PBEsol": -0.06}, "initial-state_part_in_r²SCAN_eV": 0.03, "final-state_part_in_r²SCAN_eV": -0.1}], "in_r²SCAN": {"bader_charge_without_and_with_the_hole_e": [-1.77, -1.6], "correction_for_the_hole's_images_already_included_eV": 0.0}}], "agreement_of_the_functionals": {"shifts_whose_sign_they_agree_on": 6, "shifts_whose_sign_they_disagree_on": 0, "other_shifts_within_0.1_eV_of_zero_in_one_or_more": 2, "their_mean_span": "0.10 eV, or 18% of the shifts' mean size"}, "clean_face's_top_atoms'_binding_energies_in_r²SCAN_eV": ["Ru bonded to 6 Al and 4 Ru, 0.0 Å deep: 278.53", "Al bonded to 6 Ru and 4 Al, 0.0 Å deep: 71.71", "Al bonded to 8 Ru and 6 Al, 2.1 Å deep: 71.68", "Ru bonded to 8 Al and 6 Ru, 2.1 Å deep: 278.81"], "structure": {"about": "In Å, with z along the outward normal. The atoms with lines are numbered, and the rest of the species and the slab's nearest atoms follow.", "cell_ang": [[11.907, 0.0, 0.0], [-5.954, 8.42, 0.0], [0.0, 0.0, 21.0]], "atoms": ["Al1 0.00 0.00 0.00", "N2 -1.66 0.93 0.23", "C3 1.63 2.32 0.78", "N4 0.01 -1.71 0.82", "Ru5 1.54 0.70 -2.03", "Al6 0.00 -1.39 -2.34", "Ru7 1.48 -3.53 -2.22", "N 1.65 0.95 0.23", "C 2.87 0.35 0.79", "H 2.59 2.81 0.59", "H 0.86 2.94 0.32", "H 1.47 2.30 1.87", "H 3.05 -0.64 0.38", "H 2.82 0.29 1.88", "H 3.74 0.97 0.51", "C -1.70 2.28 0.80", "C -2.87 0.28 0.76", "H -1.55 2.26 1.89", "H -2.68 2.74 0.60", "H -0.95 2.94 0.35", "H -3.76 0.86 0.45", "H -3.00 -0.72 0.37", "H -2.86 0.24 1.86", "C -1.14 -2.55 0.79", "C 1.17 -2.54 0.76", "H -2.05 -2.06 1.12", "H -1.00 -3.46 1.40", "H -1.37 -2.95 -0.27", "H 2.09 -2.01 0.99", "H 1.33 -3.00 -0.29", "H 1.09 -3.41 1.42", "Ru -1.49 -3.52 -2.21", "Ru -1.54 0.70 -2.03", "Ru -1.49 -1.40 -4.35", "Ru 1.49 -1.40 -4.35", "Al 2.97 -5.59 -2.27", "Al 2.97 -1.43 -2.29", "Al 0.00 -5.63 -2.23", "Al 0.00 -3.52 -4.33", "Al 2.98 2.83 -2.28", "Al 2.97 -3.52 -4.34", "Al 0.00 2.76 -2.30", "Al 2.96 0.69 -4.31", "Al 0.00 0.69 -4.26", "Al -2.97 -1.42 -2.30", "Ru 1.50 -7.72 -2.24", "Ru 4.45 0.70 -2.24", "Ru 1.48 -5.62 -4.34", "Ru 4.50 -3.50 -2.27", "Ru 1.49 2.79 -4.34", "Ru -4.50 -3.50 -2.26"]}, "run_times": ["the ground state of a slab in VASP, in PBEsol and then RPBE and then r²SCAN (92 atoms): 1,040 s on 16 vCPUs (AMD EPYC).", "a core hole of a slab in VASP, in PBEsol and then RPBE and then r²SCAN, 7 runs (92 atoms): 1,025 to 1,818 s each on 16 vCPUs (AMD EPYC, Intel Xeon)."]}